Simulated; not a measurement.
{"formula": "MgPd", "space_group": "P4/mmm", "property": "relaxed structure and formation energy", "method": {"name": "r²SCAN", "program": "dft", "known_error": "On alloys and other crystals with few anions or none in our tests, it missed measured formation enthalpies by 0.05 eV per atom and volumes by 1.5% on average. Its competing phases and elements may have used any of our builds. Put on one zero, their energies agreed within 0.13 meV per atom in nine of ten, but about one magnetic run in fifty ended in another state."}, "notes": ["DFT took every step of the relaxation. No distortion of lower symmetry was looked for, except any that an order of spins or orbitals brings, so the crystal may be unstable against one.", "The hull is built from a list of measured and predicted phases of these elements, in the same method. Most of those were relaxed by a learned potential and then loosely by DFT, which in a few left the potential's cell as it was.", "In our tests the cohesive energies of 22 transition metals missed by 0.4 eV per atom on average, and a compound carries its elements' errors in proportion.", "The states at the Fermi level are averaged over about 0.1 eV.", "The formation energy is relative to hcp Mg and fcc Pd (ferromagnetic in r²SCAN, unlike the real metal; the moments lower that metal by about 10 meV per Pd atom)."], "caution": "Some of these results are doubtful; see the notes after them.", "values": {"formation_energy_eV_per_atom": -0.718, "energy_above_hull_meV_per_atom": 0, "cohesive_energy_eV_per_atom": 3.62, "band_gap_eV": 0.0, "states_at_fermi_level_per_eV_per_atom": 0.34, "unenhanced_sommerfeld_coefficient_mJ_per_K2_per_mol_of_atoms": 0.79, "density_g_per_cm3": 6.92, "volume_Å3_per_atom": 15.69, "magnetic_order": "none", "dimensions_of_bonding": 3, "is_polar": false, "nearest_neighbours_Å": {"Mg–Pd": 2.73}, "neighbours": {"Mg": "8 Pd at 2.73 Å and 6 Mg (2 at 3.06 and 4 at 3.20 Å)", "Pd": "8 Mg at 2.73 Å and 6 Pd (2 at 3.06 and 4 at 3.20 Å)"}, "lowest_mixture_of_other_formulas": [{"formula": "Mg4Pd3", "space_group": "R-3", "share_of_atoms": 0.5, "formation_energy_eV_per_atom": -0.617, "structure_is_from": "Alexandria"}, {"formula": "Mg3Pd4", "space_group": "R-3", "share_of_atoms": 0.5, "formation_energy_eV_per_atom": -0.663, "structure_is_from": "Alexandria"}], "energy_above_that_mixture_meV_per_atom": -79}, "measured": ["Measured at an unlisted temperature, in space group Pm-3m: a = 3.160 Å (Ferro, Journal of the Less-Common Metals 1, 424, 1959; COD 1538006). The relaxed volume is 0.6% smaller. The relaxed crystal is less symmetric than the measured one: its cell's shape differs by strains of up to 3.1%.", "Measured on MgPd (Pm-3m): volume 15.19 Å³/atom (diffraction).", "Measured on MgPd (Pm-3m): volume 15.78 Å³/atom (diffraction)."], "structure": {"cell": {"a": 3.204, "c": 3.056}, "sites": [["Mg", "1a", 0, 0, 0], ["Pd", "1d", 0.5, 0.5, 0.5]], "relaxed_in": "r²SCAN", "before_relaxation": {"source": "a calculated one from the Open Quantum Materials Database", "space_group": "P4/mmm", "cell": {"a": 2.976, "c": 3.564}, "sites": [["Mg", "1a", 0, 0, 0], ["Pd", "1d", 0.5, 0.5, 0.5]]}}, "notes_on_the_results": {"notes": ["The crystal's relaxation moved far from the starting structure.", "Another structure of this formula, a measured one (COD 1538006) in space group Pm-3m, lies 1 meV per atom above the crystal, which counts as a tie, and has nearly the same volume.", "No lower state came from starting with parallel spins."]}, "run_times": {"relaxation_and_ground_state": ["The learned potential PET-MAD, first guess at the structure, which DFT may not use (2 atoms): 14 s on 4 vCPUs (Intel Xeon).", "r²SCAN single point, 8 runs (2 atoms): from 4 s (1,694 k-points, light settings) to 6 s (1,694 k-points, spin-polarised, light settings) on 4 vCPUs (AMD EPYC), summing to 42 s.", "r²SCAN relaxation, 6 runs (2 atoms): from 6 s (1,024 k-points, 2 steps) to 31 s (6,300 k-points, 12 steps) on 4 vCPUs (AMD EPYC), summing to 97 s.", "r²SCAN single point with band energies (2 atoms, 1,296 k-points, bands at 541 k-points): 4 s on 4 vCPUs (AMD EPYC).", "Together these used 10 vCPU-minutes."]}}